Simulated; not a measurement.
{"formula": "MgSe2", "space_group": "C2/m", "property": "effective masses", "method": {"name": "r²SCAN+rVV10 without spin–orbit coupling or phonons, as the bare bands' conductivity masses, averaged over each edge's carriers at 300 K", "program": "The DFT code and BoltzTraP2 26.3.1"}, "notes": ["A carrier's mass is the harmonic mean over directions.", "The distance to the next band is the least at one k-point, among the states within 0.1 eV of the edge.", "Coordinates of k are in the reciprocal axes of the conventional cell."], "caution": "Some of these results are doubtful; see the notes after them.", "structure": {"cell": {"a": 6.886, "b": 4.328, "c": 5.425, "beta": 115.58}, "sites": [["Mg", "2a", 0, 0, 0], ["Se", "4i", 0.4385, 0, 0.2584]], "relaxed_in": "r²SCAN+rVV10", "starting_structure": "a calculated one from the Alexandria database"}, "values": {"electron_mass_mₑ": 0.11, "electron_masses_by_direction_mₑ": {"at 10° from [10−1]": 0.047, "at 5° from [101]": 0.25, "along b": 0.44}, "electron_density_of_states_mass_mₑ": 0.14, "effective_density_of_conduction_states_at_300_K_per_cm3": 1.4e+18, "conduction_bottom_at": "zone-boundary point k = (0, 0, 0.5)", "distance_to_the_next_conduction_band_eV": 2.84, "hole_mass_mₑ": 0.28, "hole_masses_by_direction_mₑ": {"along [10−1]": 0.11, "at 14° from [101]": 1.3, "along b": 1.6}, "hole_density_of_states_mass_mₑ": 0.94, "effective_density_of_valence_states_at_300_K_per_cm3": 2.3e+19, "valence_top_at": "zone-boundary point k = (0, 0, 0.5)", "distance_to_the_next_valence_band_eV": 0.59}, "ground_state": {"method": "r²SCAN+rVV10", "program": "dft", "energy_above_hull_meV_per_atom": 130, "magnetic_order": "none"}, "notes_on_the_results": {"notes": ["The gap of these bands, 0.10 eV, is well under HSE06's with spin–orbit coupling, 0.55, so a light band's mass is probably too light.", "The interpolation failed our checks on a uniform k-mesh of 700 points, so these masses are from one of 1,960, with any finer points near the band edges.", "The remaining notes are on the crystal's structure and ground state.", "The crystal lies 130 meV per atom above another structure of this formula, one from the Materials Project in space group Pa-3.", "In r²SCAN+rVV10, a gap as narrow as this crystal's is often half the real one, or less."], "on_the_method": {"known_error": "These bands' gap is far from HSE06's, which our tests don't cover, and a light band's mass can then be off by a factor of two or more."}}, "run_times": {"this_property": ["r²SCAN+rVV10 single point with band energies, 8 runs (3 atoms, 288 k-points): from 11 s to 18 s (both of those: bands at 320 k-points) on 4 vCPUs (Intel Xeon), summing to 1.9 min.", "r²SCAN+rVV10 single point with band energies, 2 runs (3 atoms, 288 k-points): 7 s (bands at 780 k-points) and 7 s (bands at 764 k-points) on 16 vCPUs (Intel Xeon).", "BoltzTraP2, band interpolation and Boltzmann transport (3 atoms, 2 bands, 700 irreducible k-points): 18 s on 4 vCPUs (AMD EPYC).", "BoltzTraP2, band interpolation and Boltzmann transport (3 atoms, 2 bands, 2,050 irreducible k-points): 66 s on 32 vCPUs (AMD EPYC).", "Together these used 48 vCPU-minutes."]}}